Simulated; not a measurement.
{"formula": "Sc2ZnGa5", "space_group": "Pbam", "property": "plasma frequency and Fermi velocity", "method": {"name": "r²SCAN", "program": "The DFT code and BoltzTraP2 26.3.1", "known_error": "In our tests on 28 metals, its plasma frequencies missed the measured ones by 13% in the median and were mostly too high, most of all in the magnets Fe and FeSn, at 1.7 and 2.6 times the measured."}, "notes": ["BoltzTraP2 interpolated the bands from 6463 irreducible k-points. The sums over the Fermi surface are at 300 K, without spin–orbit coupling. The plasma frequency is Drude's, unscreened. All electrons are taken to have one mean free path λ, which isn't calculated. Correlations that make electrons heavier are left out."], "values": {"plasma_frequency_eV": 5.6, "rms_fermi_velocity_1e5_m_per_s": 8.31, "resistivity_times_mean_free_path_1e-16_ohm_m2": 14.0, "lowest_plasma_frequency_eV": 5.35, "highest_plasma_frequency_eV": 5.81, "resistivity_times_mean_free_path_along_best_axis_1e-16_ohm_m2": 12.6, "resistivity_times_mean_free_path_along_worst_axis_1e-16_ohm_m2": 15.6}, "structure": {"cell": {"a": 5.724, "b": 11.439, "c": 4.057}, "sites": [["Sc", "4g", 0.2414, 0.3721, 0], ["Zn", "2b", 0, 0, 0.5], ["Ga", "2d", 0, 0.5, 0.5], ["Ga", "4g", 0.24, 0.1212, 0], ["Ga", "4h", 0.0035, 0.7539, 0.5]], "relaxed_in": "r²SCAN", "starting_structure": "a calculated one from the Alexandria database"}, "ground_state": {"method": "r²SCAN", "program": "dft", "energy_above_hull_meV_per_atom": 0, "magnetic_order": "none"}, "notes_on_the_results": {"notes": ["The plasma frequency is 5.81 eV along c, 5.64 along a and 5.35 along b, with a root mean square of 5.60. On their own k-mesh, these sums have 0.29 states per eV and atom at the Fermi level.", "The resistivity times λ is 12.6 × 10⁻¹⁶ Ω m² along c, 14.0 along a and 15.6 along b, with a harmonic mean of 14.0."]}, "run_times": {"this_property": ["r²SCAN single point with band energies, 15 runs (16 atoms, 180 k-points): from 12 s (bands at 64 k-points) to 98 s (bands at 1,616 k-points) on 16 vCPUs (AMD EPYC), summing to 11 min.", "BoltzTraP2, band interpolation and Boltzmann transport, 5 runs (16 atoms, 7 bands): from 7 s (64 irreducible k-points) to 57 s (2,376 irreducible k-points) on 4 vCPUs (AMD EPYC), summing to 1.8 min.", "BoltzTraP2, band interpolation and Boltzmann transport (16 atoms, 7 bands, 6,463 irreducible k-points): 3.0 min on 32 vCPUs (AMD EPYC).", "Together these used 4.7 vCPU-hours."]}}